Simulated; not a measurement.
{"formula": "CuMg2GaS4", "space_group": "I-42m", "property": "point defect", "of": {"defect": "Mg vacancy"}, "method": {"name": "r²SCAN supercell at one k-point, searched from several starting structures in PBEsol, corrected for its size, and set against HSE06's band edges", "program": "VASP 6.6.1, with our DFT code for the band edges and the permittivity, and pydefect 0.10.1 for the correction", "known_error": "This sort of defect wasn't checked systematically, but donors' levels deeper than 0.1 eV were 0.4 eV from measured ones on average, and anion vacancies' 0.6 eV; formation energies were 0.5 eV off for Schottky and Frenkel pairs, nearly all in halides, and a like calculation of neutral oxygen vacancies was 0.8 eV off."}, "notes": ["Charges from +4 to −2 were calculated, in a supercell of 48 atoms whose images lie 10.3 Å apart. There, at one mean-value k-point, away from Γ, VASP relaxed 35 defect structures with PBEsol, and then, with r²SCAN, the best at each charge that the defect held. A relaxation stops, often at its first step in the second functional, once it is predicted to gain under 4 meV more in the first or 8 meV in the second, and that gain is counted. One that runs out of steps may have up to 50 meV left. The size correction (after Kumagai and Oba) uses a static permittivity of 7.5 to 7.7 by axis.", "At a charge of 0 or above, the vacancy's holes can bond the anions around it in many ways. So further starting structures brought those anions together, or moved one towards the empty site. The most promising new structures, if any, were also relaxed in r²SCAN, and count where it finds them clearly lower. A still lower one isn't ruled out.", "The remaining notes are on the crystal's structure and ground state.", "r²SCAN puts Cu's and Ag's filled d levels too high, so such a compound's gap is typically 0.6 to 1.1 eV too narrow, and can close."], "caution": "Some of these results are doubtful; see the notes after them.", "values": {"host_band_gap_eV": 2.96, "stable_charges": [0, -1, -2], "further_charges_may_be_stable": true, "transition_levels": [{"charges": "0/-1", "above_valence_band_eV": null, "below_conduction_band_eV": null}, {"charges": "-1/-2", "above_valence_band_eV": 1.54, "below_conduction_band_eV": 1.41}], "formation_energy_with_fermi_level_at_valence_band_top_eV": {"+2": 2.18, "0": null, "-1": 2.42, "-2": 3.96}, "formation_energy_with_fermi_level_in_mid_gap_eV": 0.94, "growth_for_these_energies": {"favours_the_defect": "most", "chemical_potentials_from_elements_at_0_K_eV": {"Mg": -3.35}, "in_equilibrium_with": ["the phases into which the crystal would decompose, in its place", "elemental S", "solid MgS from the Materials Project"]}, "opposite_growth": {"chemical_potentials_from_elements_at_0_K_eV": {"Mg": -2.1}, "in_equilibrium_with": ["the phases into which the crystal would decompose, in its place", "solid MgS from the Materials Project", "solid CuGaS₂ from the Materials Project", "solid GaS from the Materials Project", "solid Cu₃Ga from the Materials Project"], "adds_to_formation_energy_eV": 1.25}, "unpaired_electrons": {"-1": 1, "-2": 0}}, "structure": {"cell": {"a": 5.494, "c": 10.919}, "sites": [["Cu", "2a", 0, 0, 0], ["Mg", "4d", 0, 0.5, 0.25], ["Ga", "2b", 0, 0, 0.5], ["S", "8i", 0.2464, 0.2464, 0.384]], "relaxed_in": "r²SCAN", "starting_structure": "a calculated one, made by putting other elements into a structure from the Materials Project or the Crystallography Open Database and relaxing it with the learned potential PET-OMat"}, "ground_state": {"method": "r²SCAN", "program": "our DFT code", "energy_above_hull_meV_per_atom": 38, "magnetic_order": "none"}, "notes_on_the_results": {"notes": ["Aligned by the mean electrostatic potential, HSE06's valence-band top lies 0.77 eV below r²SCAN's, and its conduction-band bottom 0.13 eV above r²SCAN's, whose gap is 2.06 eV with the supercell's settings. Unless it is said below, a deep level stays put while those edges move, so its depth changes by that edge's shift.", "The level (0/−1) isn't given: a further hole may well be held like the one before it, but this method can't show how deeply. Whatever that state's energy, the charges +1 and −1 cross 0.02 eV above the valence-band top and 2.93 eV below the conduction-band bottom, so the acceptor level is at least that deep. It isn't known whether the defect can turn positive.", "At a charge of −2, its 4 nearest S (at first 2.43 Å away) move about 0.1 Å inwards. At a charge of −1, with one unpaired electron and 66% of the atoms' spin on four Cu and one S, its 4 nearest S (at first 2.43 Å away) move about 0.05 Å inwards.", "At a charge of +2 it or the atoms near it can rearrange, but the best such structure that was found misses being stable by 0.02 eV where it comes nearest: one S atom nearby moves 2.2 Å, into the empty site, and then has 2 S at 2.13 to 2.17 Å.", "These energies put the crystal 38 meV per atom above its competing phases of other formulas, so it is taken as level with them, which narrows the chemical potentials' range or fixes them.", "The following capture's numbers are only for information, and aren't settled, since its level may in truth be shallow. At a charge of −2 the defect can capture a hole from the valence-band top, which frees 1.54 eV. The atoms then move, by 0.6 amu^½ Å in mass-weighted distance, and give 0.13 eV to phonons, so the emission peaks at 1.41 eV. Of that relaxation, 0.11 eV is the correction for the cell's size, mostly for the ions' polarisation beyond it. The motion and its forces are only those within the cell. They relax too little within the cell for the phonons' energy to be told from noise, but by a classical estimate the band is 0.19 eV wide at half its height at 300 K. As it came, that energy is 38 meV, for a Huang–Rhys factor of 3.5, which is only for information. The two states' parabolas cross 3.8 eV up, which is the classical barrier to capture without light. Any error in HSE06's gap passes into these energies.", "These further numbers aren't settled. By r²SCAN's own states, at +4, +3, +2, +1, 0, −1 and −2, (0/−1) lies 0.16 eV inside the valence band, and (+2/−1) lies 0.08 eV above the valence-band top.", "These numbers aren't settled, and are only for information. With the Fermi level at the valence-band top, the formation energy came out at 2.17 eV or less at a charge of 0. A bound isn't a run's energy, but that of the next charge with a weakly bound carrier added.", "With the Fermi level at the valence-band top, the formation energy is 4.57 eV at a charge of +4, 2.29 eV at +3 and 2.37 eV at +1. By these runs those charges are never stable, and in a larger cell the defect may not keep them.", "With the Fermi level less than 0.98 eV below the conduction-band bottom its energy is below zero, so it would form until it had pushed the Fermi level back.", "The depth of the level (−1/−2) is nearly all the valence-band top's move to HSE06's and the size correction, so it may in truth be shallow. Only the nearest neighbours are listed, so longer bonds may be left out. HSE06 often makes so wide a gap too narrow, by a few tenths of an eV or, in the widest, by over 2 eV, so levels may lie further from one edge or both than is given, and one just inside the true gap may be missed. The edges' error also passes into the formation energies of charged states, and of those with a shallow or localised carrier."]}, "run_times": {"this_property": ["Our DFT code, r²SCAN single point (8 atoms, 75 k-points): 9 s on 4 vCPUs (Intel Xeon Platinum 8124M).", "Our DFT code, HSE06 single point with band energies (8 atoms, 75 k-points, bands at 2 k-points): 36 s on 16 vCPUs (AMD EPYC).", "Our DFT code, r²SCAN single point with band energies (8 atoms, 147 k-points, bands at 4 k-points): 6 s on 4 vCPUs (Intel Xeon 6975P-C).", "Our DFT code, r²SCAN DFPT Γ-point phonons, permittivity and Born charges with their ground state (8 atoms, 5×5×5 k-mesh, further k-points of its own for the field's response): 28 s on 16 vCPUs (AMD EPYC).", "pydefect, finite-size charge corrections, 43 runs: 1 to 3 s each on 4 vCPUs, summing to 1.7 min.", "Its runs, timed or not, include those on the perfect crystal, and any on an element, but not those behind its hull of competing phases."]}}